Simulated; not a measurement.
{"formula": "Ba2SrWO6", "space_group": "C2/m", "property": "point defect", "of": {"defect": "Mn on W's site"}, "method": {"name": "r²SCAN supercell at one k-point, searched from several starting structures in PBEsol, relaxed in VASP, given its energies by single points in our DFT code, corrected for its size, and set against HSE06's band edges", "program": "VASP 6.6.1 for the supercells' structures, with our DFT code for their energies, our DFT code for the band edges and the permittivity, and pydefect 0.10.1 for the correction", "known_error": "Twenty-nine levels of Ti to Cu, nearly all in tetrahedral semiconductors, were 0.2 eV from measured ones on average, but both in gaps of over 3.5 eV were 0.8 too high; formation energies were 0.5 eV off for Schottky and Frenkel pairs, nearly all in halides, and a like calculation of neutral oxygen vacancies was 0.8 eV off. All those tests but the oxygen vacancies' had VASP's energies for the supercells, and not our DFT code's. The cells weren't relaxed again in our DFT code, which would usually change the energies only slightly. A capture's relaxation and emission peak are more sensitive to that."}, "notes": ["Charges from +1 to −3 were calculated, in a supercell of 60 atoms whose images lie 10.4 Å apart. There, at one mean-value k-point, away from Γ, VASP relaxed 28 defect structures with PBEsol, and then, with r²SCAN, the best at each charge that the defect held. A relaxation stops, often at its first step in the second functional, once it is predicted to gain under 4 meV more in the first or 8 meV in the second, and that gain is counted. One that runs out of steps may have up to 50 meV left. The size correction (after Kumagai and Oba) uses a static permittivity of 19 to 31 by axis.", "The remaining notes are on the crystal's structure and ground state.", "In a wide-gap oxide of Ti, V, Nb, Ta, Mo or W, the gap in r²SCAN is typically 0 to 15% below the measured edge of absorption, by our tests."], "caution": "Some of these results are doubtful; see the notes after them.", "values": {"host_band_gap_eV": 4.3, "stable_charges": [1, 0, -1, -2], "transition_levels": [{"charges": "+1/0", "above_valence_band_eV": 1.07, "below_conduction_band_eV": 3.23}, {"charges": "0/-1", "above_valence_band_eV": 1.23, "below_conduction_band_eV": 3.07}, {"charges": "-1/-2", "above_valence_band_eV": 1.54, "below_conduction_band_eV": 2.76}], "formation_energy_with_fermi_level_at_valence_band_top_eV": {"+1": 1.29, "0": 2.36, "-1": 3.58, "-2": 5.12}, "formation_energy_with_fermi_level_in_mid_gap_eV": 0.82, "growth_for_these_energies": {"favours_the_defect": "most", "chemical_potentials_from_elements_at_0_K_eV": {"Mn": -5.33, "W": -9.28}, "in_equilibrium_with": ["O₂ gas at 1000 K and 1 bar", "solid SrO from the Materials Project", "solid Ba₄SrMn₂O₉ (structure by analogy)"]}, "unpaired_electrons": {"+1": 4, "0": null, "-1": null, "-2": 3}, "capture_of_a_carrier": {"charge_before": -1, "captures": "electron", "zero_phonon_line_eV": 2.76, "relaxation_energy_eV": 0.6, "mean_phonon_energy_meV": 71, "huang_rhys_factor": null, "classical_barrier_to_nonradiative_capture_eV": null, "emission_peak_if_radiative_eV": 2.16, "emission_width_at_300_K_eV": 0.52}}, "structure": {"cell": {"a": 10.444, "b": 6.036, "c": 6.138, "beta": 125.03}, "sites": [["Ba", "4i", 0.2477, 0, 0.7409], ["Sr", "2a", 0, 0, 0], ["W", "2d", 0, 0.5, 0.5], ["O", "4i", 0.2815, 0, 0.2089], ["O", "8j", 0.0404, 0.2749, 0.3233]], "relaxed_in": "r²SCAN", "starting_structure": "a calculated one from the Materials Project"}, "ground_state": {"method": "r²SCAN", "program": "our DFT code", "energy_above_hull_meV_per_atom": 0, "magnetic_order": "none"}, "notes_on_the_results": {"notes": ["Aligned by the mean electrostatic potential, HSE06's valence-band top lies 0.72 eV below r²SCAN's, and its conduction-band bottom 0.35 eV above r²SCAN's, whose gap is 3.23 eV with the supercell's settings. These values leave out spin–orbit coupling, which narrows the ground state's gap by 0.02 eV. Unless it is said below, a deep level stays put while those edges move, so its depth changes by that edge's shift.", "The formation energies and levels are from single points in our DFT code with r²SCAN, at the same k-point, on the structures that VASP relaxed: the perfect cell's and the defect's at charges of +1, 0, −1, −2 and −3. The elements' energies are our DFT code's too, as the chemical potentials are. The structures, the spins, the orbitals that decide which states count and the relaxation that follows a capture are VASP's. So are r²SCAN's own gap and band edges above, and the energy by which the perfect crystal traps a carrier, which therefore compares only roughly with the energies here.", "At a charge of +1, with four unpaired electrons and 51% of the atoms' spin on one Mn, it has 6 O at 1.76 to 1.97 Å, where W had 6 O at 1.93 Å. At a charge of 0, with one unpaired electron and 63% of the atoms' spin on one Mn, it has 6 O at 1.76 to 2.10 Å, where W had 6 O at 1.93 Å. At a charge of −1, with two unpaired electrons and 91% of the atoms' spin on one Mn, it has 6 O at 1.88 to 1.90 Å, where W had 6 O at 1.93 Å. At a charge of −2, with three unpaired electrons and 99% of the atoms' spin on one Mn, it has 6 O at 1.94 Å, where W had 6 O at 1.93 Å.", "At a charge of −1 the defect can capture an electron from the conduction-band bottom, which frees 2.76 eV. The atoms then move, by 1.8 amu^½ Å in mass-weighted distance, and give 0.60 eV to phonons, so the emission peaks at 2.16 eV. Of that relaxation, 0.30 eV is the correction for the cell's size, mostly for the ions' polarisation beyond it. The motion and its forces are only those within the cell. By the forces that set off that motion, the phonons' mean energy is 71 meV. That makes the band 0.49 eV wide at half its height in the cold, and 0.52 eV at 300 K. The classical barrier to capture and the Huang–Rhys factor are too sensitive to the small forces that were left on the initial structure to be given. Any error in HSE06's gap passes into these energies. Stiff modes rule the phonons' mean energy, so a Huang–Rhys factor made from it would be a lower bound. This isn't the light of a transition within Mn's own d or f shells, which wasn't calculated. The electron is taken from its band's edge, though by this method it first traps itself in this crystal, by 0.21 eV, which would lower the zero-phonon line by as much. In our tests in GaN, this method's emission peaks were 0.15 to 0.9 eV too low.", "Where Mn has a partly filled d or f shell, its levels are less sure, since r²SCAN misplaces such a shell. The spin isn't settled, since with three unpaired electrons the charge of 0 lies only about 0.02 eV higher than with one; and with four unpaired electrons the charge of −1 lies only about 0.03 eV higher than with two.", "With the Fermi level at the valence-band top, the formation energy is 11.93 eV at a charge of −3. By these runs that charge is never stable, and in a larger cell the defect may not keep it.", "O₂ is taken as no richer than at 1000 K and 1 bar, and all else is at 0 K. With the Fermi level less than 1.74 eV below the conduction-band bottom its energy is below zero, so it would form until it had pushed the Fermi level back.", "The charge 0 is stable by only 0.08 eV, which is within this method's error, so it may not be stable at all. Only the nearest neighbours are listed, so longer bonds may be left out. In such a compound of W, HSE06's gap may be too wide as well as too narrow, and the levels' depths err with it. The edges' error also passes into the formation energies of charged states, and of those with a shallow or localised carrier."]}, "run_times": {"this_property": ["Our DFT code, r²SCAN single point (10 atoms, 4×4×4 k-mesh): 9 s on 4 vCPUs (AMD EPYC).", "Our DFT code, HSE06 single point with band energies (10 atoms, 3×3×3 k-mesh, bands at 5 k-points): 32 s on 16 vCPUs (AMD EPYC).", "Our DFT code, r²SCAN single point with band energies (10 atoms, 5×5×5 k-mesh, bands at 4 k-points): 13 s on 4 vCPUs (AMD EPYC).", "Our DFT code, r²SCAN DFPT Γ-point phonons, permittivity and Born charges with their ground state (10 atoms, 4×4×4 k-mesh, further k-points of its own for the field's response): 24 s on 16 vCPUs (AMD EPYC).", "pydefect, finite-size charge corrections, 33 runs: 2 to 3 s each on 4 vCPUs, summing to 73 s.", "Our DFT code, r²SCAN single point, 6 runs (60 atoms, 1 k-point): from 15 s to 82 s (spin-polarised, charged cell) on 4 vCPUs (Intel Xeon), summing to 4.5 min.", "Its runs, timed or not, include those on the perfect crystal, and any on an element, but not those behind its hull of competing phases."]}}